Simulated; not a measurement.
{"formula": "ZnGeTeO6", "space_group": "P312", "property": "band gap under pressure", "method": {"name": "r²SCAN, from cells of slightly less and more volume with the shape and atoms relaxed, at 0 K", "program": "dft", "known_error": "In our tests of r²SCAN on nine mostly stiff crystals without moments, the gap's dE/d ln V was on average 1.0 eV from the measured one and its dE/dP 7 meV per GPa, though a soft crystal's error per GPa can be many times that."}, "notes": ["The slopes leave out spin–orbit coupling, which can change them.", "The remaining notes are on the crystal's structure and ground state.", "The gap in r²SCAN is typically 20 to 30% too narrow, by our tests."], "values": {"gap_slope_with_pressure_meV_per_GPa": 40.0, "gap_slope_with_log_volume_eV": -5.77, "least_direct_gap_slope_with_log_volume_eV": -5.23, "hydrostatic_bulk_modulus_GPa": 144}, "structure": {"cell": {"a": 4.981, "c": 4.516}, "sites": [["Zn", "1a", 0, 0, 0], ["Ge", "1d", "1/3", "2/3", 0.5], ["Te", "1f", "2/3", "1/3", 0.5], ["O", "6l", 0.0047, 0.3598, 0.7306]], "relaxed_in": "r²SCAN", "starting_structure": "a calculated one, made by putting other elements into a structure from the Materials Project or the Crystallography Open Database and relaxing it with the learned potential PET-OMat"}, "ground_state": {"method": "r²SCAN", "program": "dft", "energy_above_hull_meV_per_atom": 9, "band_gap_eV": 2.7, "band_gap_with_spin_orbit_eV": 2.7, "magnetic_order": "none"}, "notes_on_the_results": {"notes": ["With 2% less and more volume (steps of 0.02 in ln V), and the shape and atoms relaxed, the pressure changes by +3.03 and −2.74 GPa, which is a bulk modulus of 144 GPa. Each 1% of volume changes a by 0.21% and c by 0.59%.", "The r²SCAN gap changes by +116 meV when squeezed and by −115 meV when stretched, so dE/d ln V is −5.77 eV and dE/dP is 40.0 meV per GPa.", "The least direct gap changes by +105 meV when squeezed and by −104 meV when stretched, so its dE/d ln V is −5.23 eV and its dE/dP is 36.3 meV per GPa."]}, "run_times": {"this_property": ["r²SCAN relaxation in a fixed cell, 5 runs (9 atoms, 8×8×8 k-mesh): from 6 s (1 step) to 16 s (4 steps) on 16 vCPUs (AMD EPYC), summing to 58 s.", "r²SCAN single point with band energies, 3 runs (9 atoms, 5×5×5 k-mesh, bands at 50 k-points): 10 to 17 s each on 4 vCPUs (AMD EPYC), summing to 40 s.", "Together these used 18 vCPU-minutes."]}}